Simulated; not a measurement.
{"formula": "LaNi5", "space_group": "P6/mmm", "property": "relaxed structure and formation energy", "method": {"name": "r²SCAN", "program": "dft", "known_error": "On magnetic metals in our tests, it missed measured formation enthalpies by 0.08 eV per atom and volumes by 2% on average."}, "notes": ["A learned potential took the relaxation's first steps, and DFT finished it. No distortion of lower symmetry was looked for, except any that an order of spins or orbitals brings, so the crystal may be unstable against one.", "The hull is built from a list of measured and predicted phases of these elements, in the same method. Most of those were relaxed by a learned potential and then loosely by DFT, which in a few left the potential's cell as it was.", "In our tests the cohesive energies of 22 transition metals missed by 0.4 eV per atom on average, and a compound carries its elements' errors in proportion.", "The states at the Fermi level are averaged over about 0.1 eV.", "A label such as Ni1 counts that element's sites, in the structure's order.", "The formation energy is relative to double hcp La and ferromagnetic fcc Ni.", "Our list of phases has no other structure of this formula, so none was compared.", "The relaxed crystal is itself among the listed phases, one from the Materials Project.", "r²SCAN can give a metal moments that are too large, or that the real one lacks, and can choose the wrong order."], "structure": {"cell": {"a": 4.96, "c": 3.938}, "sites": [["La", "1a", 0, 0, 0], ["Ni", "2c", "1/3", "2/3", 0], ["Ni", "3g", 0.5, 0, 0.5]], "relaxed_in": "r²SCAN", "before_relaxation": {"source": "a measured one from the Crystallography Open Database", "space_group": "P6/mmm", "cell": {"a": 5.013, "c": 3.987}, "sites": [["La", "1a", 0, 0, 0], ["Ni", "2c", "1/3", "2/3", 0], ["Ni", "3g", 0.5, 0, 0.5]]}}, "values": {"formation_energy_eV_per_atom": -0.235, "energy_above_hull_meV_per_atom": 0, "cohesive_energy_eV_per_atom": 4.77, "band_gap_eV": 0.0, "states_at_fermi_level_per_eV_per_atom": 0.7, "unenhanced_sommerfeld_coefficient_mJ_per_K2_per_mol_of_atoms": 1.64, "density_g_per_cm3": 8.56, "volume_Å3_per_atom": 13.98, "magnetic_order": "ferromagnetic", "kind_of_order_is_decided_in_this_method": true, "net_moment_μB_per_formula_unit": 1.78, "dimensions_of_bonding": 3, "is_polar": false, "nearest_neighbours_Å": {"Ni–Ni": 2.43, "La–Ni": 2.86}, "neighbours": {"La": "18 Ni (6 at 2.86 and 12 at 3.17 Å) and 2 La at 3.94 Å", "Ni1": "9 Ni (6 at 2.43 and 3 at 2.86 Å) and 3 La at 2.86 Å", "Ni2": "8 Ni (4 at 2.43 and 4 at 2.48 Å) and 4 La at 3.17 Å [icosahedron]"}, "lowest_mixture_of_other_formulas": [{"formula": "La5Ni19", "space_group": "R-3m", "share_of_atoms": 0.8, "formation_energy_eV_per_atom": -0.252, "structure_is_by_analogy": true}, {"formula": "Ni", "share_of_atoms": 0.2}], "energy_above_that_mixture_meV_per_atom": -33}, "measured": ["Measured at an unlisted temperature: a = 5.013 Å and c = 3.987 Å (Kisi et al., Journal of Alloys and Compounds, 1992; COD 1000025). The relaxed volume is 3.3% smaller.", "Measurements find no magnetic order, from the magnetic susceptibility (Schlapbach, Journal of Physics F Metal Physics, 1980).", "The measured bulk modulus is 137.4 GPa, by ultrasound, on a polycrystal (Bereznitsky et al., Journal of Applied Physics, 2002).", "Another published value of the bulk modulus is 126.8 GPa (quoted by Al Alam et al., Solid State Sciences, 2009).", "The measured isotropic Young's modulus is 162.8 GPa, corrected for porosity, extrapolated to 0 K, by resonant ultrasound spectroscopy, on a polycrystal (Atteberry, thesis, 2004).", "The measured isotropic Poisson's ratio is 0.31, by ultrasound, on a polycrystal (Bereznitsky et al., Journal of Applied Physics, 2002).", "The measured Debye temperature is 341 K, from the low-temperature heat capacity (quoted by Mohamed, Sciences & Technologie, 2003).", "The measured standard entropy is 34.98 J/(K·mol of atoms), at 298.15 K, from the measured heat capacity (Ohlendorf and Flotow, The Journal of Chemical Physics, 1980).", "The measured Sommerfeld coefficient is 34.3 mJ/K² per mole of formula units (quoted by Al Alam et al., Solid State Sciences, 2009).", "Measured: Sommerfeld coefficient 6.08 mJ/(K²·mol of atoms) (Haucke compound, polycrystal, low-temperature calorimetry).", "Measured: Sommerfeld coefficient 5.67 mJ/(K²·mol of atoms).", "Measured: band gap 0 eV (Haucke compound, a metal, no gap).", "Measured: density 8.3 g/cm³ (CaCu5 type, X-ray density from lattice constants).", "Measured: density 8.27 g/cm³ (CaCu5 type, from unit cell).", "Measured: density 8.3 g/cm³.", "Measured: formation enthalpy -159 kJ/mol (298 K, aluminium solution calorimetry).", "Measured: formation enthalpy -0.275 eV/atom (298 K, aluminium solution calorimetry).", "Measured: formation enthalpy -158.9 kJ/mol (CaCu5 type).", "Measured: volume 14.46 Å³/atom (diffraction).", "Measured: volume 14.42 Å³/atom (diffraction)."], "run_times": {"relaxation_and_ground_state": ["r²SCAN single point, 11 runs: from 4 s (6 atoms, 640 k-points, light settings) to 42 s (6 atoms, 640 k-points, spin-polarised, light settings) on 4 vCPUs, summing to 3.5 min.", "r²SCAN single point, 4 runs (12 atoms, spin-polarised): from 15 s (504 k-points) to 5.4 min (384 k-points, light settings) on 16 vCPUs (AMD EPYC), summing to 6.5 min.", "r²SCAN relaxation (6 atoms, 640 k-points, spin-polarised, 4 steps): 32 s on 16 vCPUs (AMD EPYC).", "r²SCAN single point with band energies (6 atoms, 1,300 k-points, bands at 213 k-points, spin-polarised): 14 s on 16 vCPUs (AMD EPYC).", "Together these used 2.2 vCPU-hours."]}}